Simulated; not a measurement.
{"compound": "Zn2(C7H14NS2)4", "formula": "C28H56N4S8Zn2", "g_per_mol": 836.0, "ligands_with_charges_guessed_from_their_bond_lengths": {"C7H14NS2": "CCCCN(CC)C(=S)[S-], bound 2 by 2 S, 2 by 2 S to 2 metal atoms"}, "crystal": "The start is a measured structure (at 298 K, Baba et al., 2001, doi:10.1107/S1600536800020808; COD 2200169). Some of its sites were disordered, and only one of each was kept. As it's used here, it's in Pbca and is made of molecules, with 4 C28H56N4S8Zn2 in a primitive cell.", "method": "Plane-wave PAW DFT in VASP 6.6.1, at 520 eV, without spin–orbit coupling. rev-vdW-DF2 relaxed the crystal, with its cell and in its starting symmetry unless a mode at Γ proved clearly unstable, and the free molecule. r²SCAN-D4, r²SCAN+rVV10 and, in all but the dearest crystals, PBE0-D4 are single points on those structures. The compound is taken to stay this crystal and to evaporate whole: melting, other crystal forms, the loss of a ligand and decomposition weren't calculated, so a value doesn't show that it can be sublimed. Each molecule is in a cube that keeps it over 9 Å from its images, with a dipole correction. The crystal's k-mesh is 2×2×1 for its energies, in a primitive cell of 11.7×14.2×23.8 Å, and repeats over at least 10.5 Å for its relaxation. PBE0's exact exchange is cut off at 7 Å in both phases. No other size of molecule was tried in the vapour. Its vibrations weren't calculated, so it has no vapour pressure, and the crystal's stability is untested.", "known_errors": ["In a check against measurements, rev-vdW-DF2 met our marks for enthalpies and temperatures, but missed our mark for changes between like compounds. They're mostly halides, carbonyls, cyclopentadienyls and β-diketonates, with no amide or alkoxide. Some vibrations, single points and gases' shapes were redone after its first scores.", "On 69 measured crystals the enthalpy's mean error was 13% in rev-vdW-DF2, 13% in r²SCAN-D4, 19% in r²SCAN+rVV10 and 11% in PBE0-D4, with biases of +8%, +3%, +17% and +3%. Part of that is the measurements', as two of one compound differ by 13% on average, in the 39 that have several. In rev-vdW-DF2 the change between 92 like pairs was off by 14 kJ/mol (81% of its mean size), with the right sign in 40 of the 53 changes of 10 kJ/mol or more.", "On 29, the kelvins at which a measured pressure is reached were off by 8%, 12%, 8% and 12%, in that order of methods, and the pressures by a mean 1.0, 1.6, 1.0 and 1.7 powers of ten. For the 16 metal-organics, hypothetical packings included, log10 of the calculated pressure over the measured one averaged +1.2, +1.9, +0.1 and +2.4, and 9 M(acac)3's entropies of sublimation were 12 to 20% too high, which r²SCAN+rVV10's high enthalpies offset.", "Hypothetical packings were off by 24% in 25 enthalpies and 15% in 6 temperatures, in rev-vdW-DF2. The worst temperature, ZrBr4's, was off by -44%.", "A second DFT program, our DFT code, repeated 44 early crystals' static energies on the same structures. It differed by a mean 1.5% in r²SCAN+rVV10, but was always lower in rev-vdW-DF2: by 4 to 7% for compounds with carbon, and by up to 18% for halides.", "In small crystals, 680 eV (six tested) or finer grids (five) moved the static energies by 0.6% at most. Another 3 Å on the least vacuum and the mesh's least repeat (eleven) moved them by up to 0.3%, or 2% in SbI3. A larger cell for the vibrations moved six crystals' entropies by up to 1.6%, and their lowest optical modes by up to 7%, but in 39 whose first cell had forces of over 0.04 eV/Å it moved the entropy by up to 6%, and in 17 of those a low mode by 10 to 58%. ", "For a random 30 early molecules of over 35 atoms, a longer search of the gas's shapes, from another seed, gained at most 0.6 kJ/mol (0.3% of the static energy). "], "spin": {"net_unpaired_electrons": "0", "about": "No other spin of the crystal's own molecule was calculated. The monomer's spin was chosen separately."}, "sublimation": [{"change": "Zn2(C7H14NS2)4, crystal → Zn2(C7H14NS2)4, gas", "static_energy_kJ_per_mol": {"rev-vdW-DF2": 272.7, "r²SCAN-D4": 241.3, "r²SCAN+rVV10": 277.4, "PBE0-D4": 235.3, "range": "42.1 kJ/mol, 16% of their mean size"}, "enthalpy_at_298_K_kJ_per_mol_guessed_as_2RT_less": {"rev-vdW-DF2": 267.7, "r²SCAN-D4": 236.3, "r²SCAN+rVV10": 272.5, "PBE0-D4": 230.3, "range": "42.2 kJ/mol, 17% of their mean size"}}, {"change": "1/2 Zn2(C7H14NS2)4, crystal → ZnC14H28N2S4 (the monomer), gas", "static_energy_kJ_per_mol": {"rev-vdW-DF2": 174.1, "r²SCAN-D4": 158.0, "r²SCAN+rVV10": 178.2, "PBE0-D4": 158.2, "range": "20.2 kJ/mol, 12% of their mean size"}, "enthalpy_at_298_K_kJ_per_mol_guessed_as_2RT_less": {"rev-vdW-DF2": 169.1, "r²SCAN-D4": 153.0, "r²SCAN+rVV10": 173.3, "PBE0-D4": 153.3, "range": "20.3 kJ/mol, 13% of their mean size"}}], "parts_of_the_first_static_energy_kJ_per_mol": {"parting_the_rigid_molecules_in_rev-vdW-DF2": 295.1, "their_relaxing_in_the_gas_in_rev-vdW-DF2": -22.4, "the_D4_term_of_r²SCAN-D4": 148.4, "the_D4_term_of_PBE0-D4": 243.6}, "in_rev-vdW-DF2": {"mean_bonds_Å": {"measured": {"Zn–S": 2.381}, "relaxed_crystal": {"Zn–S": 2.369}, "gas": {"Zn–S": 2.38}}, "crystal": {"density_g_per_cm3": 1.41, "short_contacts_between_molecules_Å": {"S···H": 2.57, "C···H": 2.73, "H···H": 2.18, "Zn···C": 3.96}, "space_group": "Pbca", "hall_symbol": "-P 2ac 2ab", "cell_Å_and_degrees": [11.68, 23.797, 14.173, 90.0, 90.0, 90.0], "fractional_sites": "Zn 0.5480 0.4221 0.4880; S 0.7442 0.4157 0.4533; S 0.5969 0.3252 0.5317; S 0.3800 0.4157 0.4010; S 0.5039 0.4735 0.6250; N 0.8197 0.3119 0.4921; N 0.2796 0.5041 0.3217; C 0.7296 0.3469 0.4924; C 0.3744 0.4845 0.3626; C 0.8454 0.2464 0.6262; C 0.0937 0.4748 0.3918; C 0.1155 0.3265 0.2338; C 0.3658 0.6663 0.1769; C 0.8113 0.2531 0.5229; C 0.1770 0.4687 0.3094; C 0.9348 0.3296 0.4630; C 0.2694 0.5615 0.2843; C 0.0857 0.3213 0.3380; C 0.2806 0.6232 0.1384; C 0.9569 0.3227 0.3572; C 0.2981 0.5641 0.1789; H 0.8428 0.2017 0.6465; H 0.7866 0.2700 0.6723; H 0.9331 0.2617 0.6382; H 0.0143 0.4514 0.3766; H 0.0705 0.5192 0.4032; H 0.1313 0.4587 0.4578; H 0.2088 0.3255 0.2221; H 0.0828 0.3661 0.2039; H 0.0772 0.2921 0.1926; H 0.3544 0.7075 0.1427; H 0.4547 0.6524 0.1640; H 0.3570 0.6727 0.2536; H 0.7232 0.2386 0.5107; H 0.8688 0.2283 0.4772; H 0.2050 0.4250 0.3005; H 0.1361 0.4819 0.2431; H 0.9957 0.3032 0.5027; H 0.9482 0.3736 0.4848; H 0.3255 0.5892 0.3255; H 0.1799 0.5749 0.2960; H 0.1282 0.3552 0.3785; H 0.1192 0.2814 0.3664; H 0.2879 0.6210 0.0607; H 0.1917 0.6371 0.1527; H 0.9150 0.3572 0.3179; H 0.9176 0.2830 0.3324; H 0.3881 0.5509 0.1691; H 0.2442 0.5337 0.1403"}, "gas": {"Zn2(C7H14NS2)4": {"search": "The learned potential OrbMol-v2 relaxed 56 shaken starts, with any groups turned, and no other isomer tried. DFT relaxed the shape that it has in the crystal's start, and the potential's lowest. The second ended lower, by 2.1 kJ/mol.", "ligand_atoms_at_bonding_distance": "Zn has 4 S (×2)", "dipole_D": 0.41, "structure_Å": "Zn -0.435 -0.281 1.787; Zn 0.523 0.827 -1.692; S -2.095 1.162 2.590; S -1.614 -1.610 3.515; S 2.195 -0.603 -2.496; S 1.675 2.156 -3.440; S 1.864 -0.444 2.089; S -0.851 -1.314 -0.310; S 0.953 1.847 0.406; S -1.778 0.975 -1.989; N -3.684 -0.115 4.330; N 3.749 0.670 -4.267; N 3.513 1.069 0.652; N -3.418 -0.568 -0.573; C -2.576 -0.187 3.563; C 2.650 0.742 -3.488; C 2.240 0.835 1.002; C -2.145 -0.315 -0.911; C -4.062 2.044 5.500; C 5.124 2.733 -4.414; C 4.928 -0.942 0.279; C -4.861 1.419 -0.189; C -6.394 -4.348 4.432; C 4.537 -3.819 -6.407; C 3.516 5.108 -1.322; C -3.414 -4.606 1.411; C -4.511 1.095 4.391; C 4.162 1.785 -5.127; C 4.623 0.257 1.173; C -4.535 0.234 -1.094; C -4.126 -1.250 5.146; C 4.589 -0.530 -4.308; C 3.894 2.146 -0.272; C -3.792 -1.657 0.341; C -5.475 -3.401 5.202; C 4.991 -2.799 -5.364; C 4.672 4.562 -0.480; C -4.547 -4.083 0.525; C -5.051 -2.190 4.372; C 4.125 -1.539 -5.359; C 4.256 3.435 0.471; C -4.117 -2.949 -0.413; H -4.714 2.930 5.530; H -3.030 2.379 5.318; H -4.104 1.555 6.485; H 5.439 3.539 -5.093; H 4.629 3.189 -3.544; H 6.027 2.203 -4.070; H 5.771 -1.514 0.695; H 5.195 -0.621 -0.740; H 4.053 -1.603 0.209; H -5.708 1.985 -0.604; H -5.131 1.082 0.824; H -3.995 2.090 -0.105; H -6.692 -5.211 5.046; H -5.894 -4.734 3.529; H -7.314 -3.833 4.109; H 5.168 -4.720 -6.393; H 3.498 -4.134 -6.222; H 4.580 -3.394 -7.422; H 3.852 5.937 -1.965; H 2.711 5.489 -0.674; H 3.075 4.338 -1.974; H -3.756 -5.445 2.038; H -2.575 -4.968 0.795; H -3.015 -3.829 2.082; H -4.458 1.596 3.414; H -5.553 0.771 4.550; H 3.259 2.323 -5.447; H 4.633 1.349 -6.023; H 4.364 -0.071 2.189; H 5.498 0.922 1.247; H -4.272 0.577 -2.105; H -5.401 -0.442 -1.182; H -4.639 -0.843 6.034; H -3.236 -1.797 5.491; H 5.623 -0.205 -4.515; H 4.576 -0.997 -3.310; H 3.065 2.314 -0.972; H 4.758 1.782 -0.856; H -2.972 -1.811 1.054; H -4.673 -1.312 0.911; H -4.570 -3.945 5.528; H -5.979 -3.059 6.124; H 4.962 -3.258 -4.359; H 6.045 -2.522 -5.548; H 5.109 5.382 0.115; H 5.483 4.202 -1.141; H -4.945 -4.912 -0.085; H -5.389 -3.736 1.153; H -4.518 -2.528 3.467; H -5.947 -1.635 4.034; H 3.076 -1.806 -5.148; H 4.143 -1.068 -6.359; H 3.381 3.750 1.066; H 5.074 3.227 1.185; H -3.222 -3.253 -0.983; H -4.916 -2.750 -1.149"}, "ZnC14H28N2S4 (the monomer)": {"search": "The learned potential OrbMol-v2 relaxed 56 shaken starts, with its groups turned and its ligands swung about the metal. DFT relaxed the shape that it has in the crystal's start, and the potential's lowest. The second ended lower, by 1.9 kJ/mol.", "net_unpaired_electrons": 0, "ligand_atoms_at_bonding_distance": "Zn has 4 S", "dipole_D": 0.32, "structure_Å": "Zn -0.126 -0.269 -0.254; S 0.790 1.241 -1.811; S 1.954 -1.265 -0.733; S -0.991 0.235 1.877; S -2.247 -1.285 -0.338; N 3.203 0.307 -2.510; N -3.444 -0.835 2.018; C 2.101 0.114 -1.764; C -2.345 -0.649 1.266; C 4.200 -1.726 -3.533; C -5.620 -0.678 0.828; C 4.703 5.094 -2.914; C -2.598 -1.638 6.915; C 4.334 -0.629 -2.480; C -4.606 -1.585 1.523; C 3.342 1.469 -3.395; C -3.549 -0.294 3.378; C 4.089 3.882 -3.612; C -3.120 -0.680 5.845; C 3.967 2.671 -2.687; C -3.025 -1.265 4.436; H 3.298 -2.326 -3.346; H 5.074 -2.394 -3.497; H 4.136 -1.302 -4.547; H -6.486 -1.268 0.493; H -5.164 -0.200 -0.050; H -5.984 0.108 1.507; H 5.716 4.868 -2.545; H 4.094 5.400 -2.049; H 4.778 5.956 -3.593; H -2.669 -1.197 7.921; H -1.542 -1.892 6.734; H -3.171 -2.578 6.919; H 4.390 -1.065 -1.472; H 5.249 -0.037 -2.642; H -4.244 -2.360 0.833; H -5.059 -2.090 2.390; H 2.346 1.732 -3.781; H 3.963 1.158 -4.252; H -4.612 -0.062 3.559; H -2.988 0.651 3.419; H 4.697 3.612 -4.495; H 3.086 4.143 -3.996; H -2.549 0.265 5.881; H -4.171 -0.414 6.064; H 3.342 2.927 -1.815; H 4.965 2.395 -2.298; H -1.974 -1.507 4.200; H -3.593 -2.212 4.385"}}}, "run_times": ["r²SCAN single point on a molecule, to choose its spin, in VASP (98 atoms): 282 s on 32 vCPUs (Intel Xeon).", "rev-vdW-DF2 relaxation of a crystal and its cell in VASP (392 atoms): 4,888 s on 32 vCPUs (AMD EPYC).", "single points on a crystal, up to r²SCAN+rVV10, in VASP (392 atoms): 2,850 s on 32 vCPUs (AMD EPYC).", "single points on a crystal, up to PBE0, in VASP (392 atoms): 46,038 s on 32 vCPUs (Intel Xeon).", "rev-vdW-DF2 single point on a molecule in its crystal's shape, in VASP (98 atoms): 352 s on 32 vCPUs (AMD EPYC).", "a search of a molecule's shapes, with the learned potential OrbMol-v2, 4 runs (49 to 98 atoms): 59 to 535 s each on 8 vCPUs (AMD EPYC, Intel Xeon).", "rev-vdW-DF2 relaxation of a molecule in VASP, 2 runs (98 atoms): 1,795 to 2,791 s each on 32 vCPUs (AMD EPYC).", "single points on a molecule, up to r²SCAN+rVV10, in VASP (98 atoms): 1,534 s on 32 vCPUs (AMD EPYC).", "single points on a molecule, up to PBE0, in VASP (98 atoms): 1,449 s on 32 vCPUs (AMD EPYC).", "r²SCAN single point on a molecule, to choose its spin, in VASP (49 atoms): 107 s on 16 vCPUs (Intel Xeon).", "rev-vdW-DF2 relaxation of a molecule in VASP, 2 runs (49 atoms): 726 to 1,777 s each on 16 vCPUs (Intel Xeon).", "single points on a molecule, up to r²SCAN+rVV10, in VASP (49 atoms): 1,311 s on 16 vCPUs (AMD EPYC).", "single points on a molecule, up to PBE0, in VASP (49 atoms): 944 s on 16 vCPUs (AMD EPYC)."]}